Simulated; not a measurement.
{"formula": "NaCu3F7", "space_group": "C2/c", "property": "refractive index and optical absorption", "method": {"name": "r²SCAN by independent particles, moved to HSE06's gap, without excitons, local fields, phonons or spin–orbit coupling", "program": "dft", "known_error": "We have no test on magnets, and in our tests on 54 other crystals with direct gaps over 1.2 eV, it missed the refractive index measured below the gap by 3% on average."}, "notes": ["The onsets share the error of HSE06's gap. In our tests on 44 magnetic insulators of 3d metals, HSE06 missed the measured gap, mostly an edge of absorption, by 0.7 eV on average, and was usually too wide.", "Coordinates of k are in the reciprocal axes of the conventional cell.", "The remaining notes are on the crystal's structure and ground state.", "r²SCAN can choose the wrong magnetic order, or give one to a crystal that really has none."], "caution": "Some of these results are doubtful; see the notes after them.", "structure": {"cell": {"a": 12.066, "b": 7.292, "c": 6.894, "beta": 120.65}, "sites": [["Na", "4a", 0, 0, 0], ["Cu", "4b", 0, 0.5, 0], ["Cu", "4c", 0.25, 0.25, 0], ["Cu", "4d", 0.25, 0.25, 0.5], ["F", "4e", 0, 0.3936, 0.25], ["F", "8f", 0.0947, 0.2948, -0.0027], ["F", "8f", 0.1545, 0.0357, 0.3938], ["F", "8f", 0.1724, 0.2971, 0.6822]], "relaxed_in": "r²SCAN", "starting_structure": "a measured one from the Crystallography Open Database"}, "values": {"refractive_index_at_long_wavelengths": 1.54, "electronic_permittivity": 2.37, "refractive_index_at_589_nm": 1.56, "refractive_index_at_589_nm_by_polarisation": {"at 53° from a": 1.52, "along b": 1.54, "at 22° from c": 1.61}, "birefringence_at_long_wavelengths": 0.082, "birefringence_at_589_nm": 0.09, "abbe_number": 40, "onset_of_direct_absorption_at_1_per_μm_eV": 4.89, "onset_above_band_gap_eV": 0.08, "onset_of_direct_absorption_at_10_per_μm_eV": 5.05, "direct_absorption_at_589_nm_per_μm": 0, "efficiency_of_an_ideal_solar_cell_0.5_μm_thick_by_direct_absorption_percent": 0.0}, "ground_state": {"method": "r²SCAN", "program": "dft", "energy_above_hull_meV_per_atom": 1, "magnetic_order": "antiferromagnetic"}, "notes_on_the_results": {"notes": ["Every transition is moved up by 3.39 eV, which makes the least direct gap 4.87 eV, as in HSE06. The band gap in HSE06 is 4.81 eV, and without phonons nothing is absorbed between the two.", "The transition across r²SCAN's least direct gap, at a point near k = (0.62, 0.06, −0.63), is forbidden or nearly so: its Kane energy 2|p|²/m is under 0.01 eV. No transition at that point up to 3.0 eV higher has a mean Kane energy of 1 eV.", "The polarisations' onsets lie close together: their spread, from where one reaches 1 per μm to where all do, is 0.07 eV.", "Up to 12 eV, the mean ε₂, smoothed, has 5 peaks, of which the lowest in energy and the most prominent are 1.1 at 5.1 eV, 1.8 at 5.9 eV, 1.6 at 6.8 eV and 1.1 at 8.5 eV.", "The shift exceeds the gap that it corrects, so the strength of the absorption near the edge is uncertain. Where that absorption is strong, the index is uncertain too, even at long wavelengths. In a magnet one shift for all transitions is crude, and those within an ion's own shell, which colour many such crystals, are missing.", "The remaining notes are on the crystal's structure and ground state.", "Without a U, the gap in r²SCAN of a compound with moments on an open d shell can be several times too narrow."]}, "run_times": {"this_property": ["HSE06 single point with band energies (22 atoms, 3×3×3 k-mesh, bands at 7 k-points, spin-polarised): 83 s on 16 vCPUs (AMD EPYC).", "r²SCAN single point with independent-particle optics, 2 runs (22 atoms, 150 k-points, spin-polarised): 81 s (1 k-point for the optics, 28 empty bands) and 21 min (60 empty bands) on 16 vCPUs (AMD EPYC).", "Together these used 6.3 vCPU-hours."]}}